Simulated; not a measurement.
{"case": "Se in place of Si at the interface of C54-TiSi₂(311) on Si(111)", "method": "The results below are calculated by density functional theory, and not measured. Each follows the name of its functional. The learned potential PET-MAD relaxed 313 starting structures. From its lowest and displacements of the best, r²SCAN in our DFT code (PAW, 500 eV, Gaussian smearing of 0.1 eV) relaxed 26 to 0.02 eV/Å on a shifted 3×2 k-mesh, and gave the listed sites' values on 6×4. The slab has a dipole correction. Its two ends are held, at the distance that PET-MAD's relaxation or else the clean cell gave, unless r²SCAN's stress across it was over 0.3 GPa and so reset that. HSE06, also in our DFT code, ran on the whole cell at r²SCAN's structures. Its value is its difference from r²SCAN on 4×3, added to r²SCAN's. Taking that on 3×2 instead moves the energies and shifts that are given by up to 0.01 eV. For 4 of HSE06's sites our DFT code warned that a state with a gap or unpaired electrons might lie lower, which wasn't pursued. Band edges are the bulk crystal's in the same functional, placed in the cell by the potential at its atoms. For the lower density, only each region's lowest site, and any undistorted rival of a distorted one, were relaxed again by r²SCAN in a wider cell, with spin where they had it and values on 2×3. The meshes leave a change of under about 0.03 eV between the densities unresolved. A site has spin only where a moment is given. Nothing has spin–orbit coupling.", "check_against_measurements": "This method failed its check against measurements: r²SCAN missed 14 segregation and partition energies at silicides and germanides by 0.46 eV (root mean square), against 0.28 eV for guessing zero, though nearly all of those rest on one study each and about half weren't at equilibrium. Its shifts at the lowest site missed 22 measured changes in the effective barrier, mostly at unknown densities of dopant, by 0.26 eV, against 0.29 eV for guessing no change, and had the right sign for only 11 of the 15 that were 0.1 eV or more. No measurement tested the segregation energy from the semiconductor's interior, which site is lowest, the barriers themselves, or any value in HSE06 or at the lower density.", "numerical_checks": "In 24 cases at contacts, r²SCAN single points in VASP came within 0.08 eV of our DFT code's for one segregation energy each and any shift, and a finer k-mesh moved those by up to 0.04 eV. A longer search found no lower site for that energy but for a form of Se in Si that only a dense sheet can take. A slab thinner by a fifth moved four dopants' energies at one contact by up to 0.07 eV from the semiconductor's interior and 0.13 eV from the metal's.", "limits": "This is one ordered interface at 0 K, with one dopant atom in each cell. It has no steps, dislocations, vacancies, clusters or second phases, which can dominate a real sample, and nothing tests whether so much of the dopant would dissolve.", "interface": "Calculated figures here are r²SCAN's, unless another method is named. C54-TiSi₂ (space group Fddd, with a = 8.23, b = 4.78 and c = 8.52 Å before straining) is laid with its (311) face on Si(111), and its [−1 2 1] direction along the semiconductor's [1 0 −1]. The semiconductor has r²SCAN's own lattice, and the contact is strained to fit it, by +1.2% along that direction and +4.1% across it, with a shear strain of 0.7%. That leaves it under a mean tension of 6.1 GPa, which a relaxed film lacks. That stress lowers a dopant's energy inside the contact by about 0.19 eV for each 5 Å³ that it adds, and does the opposite for one that shrinks the crystal. This orientation was picked because it fits a small cell, and needn't be the one in which a real film grows. The Si ends in a plane of 6 Si. The next plane has 8 Si and 4 Ti, and the one over it 8 Si and 4 Ti. The bonds from the semiconductor to the contact, up to 1.2 times the sum of the covalent radii, are 10 Si–Ti of 2.58 to 3.19 Å and 5 Si–Si of 2.35 to 2.54 Å. The slab has 29 Å of the semiconductor under 14 Å of the contact. The contact's far face is held on the strained crystal's sites, and is bare. Hydrogen closes every bond of the semiconductor's far face. The learned potential PET-MAD searched over where each crystal ends and how the two lie, with single atoms of Ti and Si added or removed, and r²SCAN relaxed 10 of its lowest structures. The lowest of those was taken. Short anneals with that potential then found no lower arrangement of the same atoms. The search may have missed a lower structure, and kept only abrupt ones, so any mixing or further reaction of the two crystals is left out. The structure wasn't compared with a measured one.", "definitions": "The segregation energy is that of the cell with Se on the lowest site found at the interface, less that with it on the lowest found in one side's interior, both in place of Si. It is negative where the dopant prefers the interface, which reaches from about 4.6 Å under the boundary to 4.5 Å over it. The boundary is the height at which Si, below, meets C54-TiSi₂. The energies in sites count from that lowest site at the interface. Every cell is neutral and has one dopant, so in an interior too the dopants form a sheet. Its carriers can pass to the other side, 1 to 2 nm away, so that reference isn't a bulk crystal's at a set Fermi level. The shift is the doped cell's barrier for electrons less the clean cell's, from the electrostatic potential at the deep atoms of each side, so that it includes any band bending in the first 1 to 2 nm. The barrier for holes changes by as much the other way. A barrier lies between the Fermi level and a band edge of bulk Si, and is negative where the Fermi level is in that band. Se was also tried in place of Ti or as an interstitial, with DFT only where the potential put that near the lowest. Sites that replace different atoms are compared at the chemical potentials that the crystals Si and TiSi₂ set.", "warnings": ["In r²SCAN the fit leaves C54-TiSi₂ under a mean tension of 6.1 GPa, which can move a misfitting dopant's energy there by tenths of an eV from a relaxed film's.", "Some of these results are doubtful; see the notes after them."], "dopant_density_in_1e14_per_cm2": 1.3, "segregation_energy_eV": {"from the interior of Si": {"r2SCAN": -2.0, "HSE06": -2.16}, "from the interior of C54-TiSi₂": {"r2SCAN": -0.58, "HSE06": -0.62}}, "electron_barrier_shift_eV": {"r2SCAN": -0.02, "HSE06": -0.02}, "lowest_site_at_the_interface": {"relaxed_in": "r2SCAN", "place": "the first atomic layer of C54-TiSi₂", "sort": "in place of Si", "height_over_the_boundary_A": 0.9, "neighbours": "3 Ti at 2.57 to 2.67 Å and 1 Si at 2.58 Å", "replaces_atom": 132}, "partition_energy_eV": {"inside C54-TiSi₂ less inside Si": {"r2SCAN": -1.42, "HSE06": -1.54}}, "barriers_eV": {"r2SCAN": {"clean": {"for electrons": 0.29, "for holes": 0.49}, "doped": {"for electrons": 0.27, "for holes": 0.51}}, "HSE06": {"clean": {"for electrons": 0.42, "for holes": 0.73}, "doped": {"for electrons": 0.4, "for holes": 0.75}}}, "at_a_lower_density_in_r2SCAN": {"dopant_density_in_1e14_per_cm2": 0.43, "segregation_energy_eV": {"from the interior of Si": -2.06, "from the interior of C54-TiSi₂": -0.54}, "electron_barrier_shift_eV": -0.01, "neighbours_at_the_interface": "3 Ti at 2.55 to 2.68 Å and 2 Si at 2.60 to 2.67 Å"}, "sites": [{"relaxed_in": "r2SCAN", "place": "the interior of Si", "sort": "in place of Si", "height_over_the_boundary_A": -13.7, "neighbours": "4 Si at 2.48 to 2.63 Å", "replaces_atom": 80, "counts_as_the_interface": false, "energy_eV": {"r2SCAN": 2.0, "HSE06": 2.16}, "raises_the_upper_ends_levels_against_the_lowers_by_eV": {"r2SCAN": 0.33}}, {"relaxed_in": "r2SCAN", "place": "the third atomic layer of Si", "sort": "in place of Si", "height_over_the_boundary_A": -4.2, "neighbours": "3 Si at 2.44 to 2.48 Å", "replaces_atom": 104, "largest_move_of_another_atom_A": 1.0, "counts_as_the_interface": true, "energy_eV": {"r2SCAN": 1.05, "HSE06": 1.14}, "electron_barrier_shift_eV": {"r2SCAN": -0.25, "HSE06": -0.36}}, {"relaxed_in": "r2SCAN", "place": "the second atomic layer of Si", "sort": "in place of Si", "height_over_the_boundary_A": -2.2, "neighbours": "2 Si at 2.29 to 2.33 Å", "replaces_atom": 105, "an_atom_beside_it_bonds_to_one_beside_its_copy_in_the_next_cell": true, "largest_move_of_another_atom_A": 0.9, "counts_as_the_interface": true, "energy_eV": {"r2SCAN": 0.4}, "electron_barrier_shift_eV": {"r2SCAN": null}}, {"relaxed_in": "r2SCAN", "place": "the second atomic layer of Si", "sort": "in place of Si", "height_over_the_boundary_A": -2.2, "neighbours": "3 Si at 2.34 to 2.54 Å", "replaces_atom": 117, "counts_as_the_interface": true, "energy_eV": {"r2SCAN": 0.18}, "electron_barrier_shift_eV": {"r2SCAN": -0.13}}, {"relaxed_in": "r2SCAN", "place": "the first atomic layer of Si", "sort": "in place of Si", "height_over_the_boundary_A": -1.4, "neighbours": "3 Si at 2.44 to 2.56 Å and 1 Ti at 2.63 Å", "replaces_atom": 106, "counts_as_the_interface": true, "energy_eV": {"r2SCAN": 0.65}, "electron_barrier_shift_eV": {"r2SCAN": -0.11}}, {"relaxed_in": "r2SCAN", "place": "the first atomic layer of C54-TiSi₂", "sort": "in place of Si", "height_over_the_boundary_A": 0.9, "neighbours": "3 Ti at 2.57 to 2.67 Å and 1 Si at 2.58 Å", "replaces_atom": 132, "counts_as_the_interface": true, "energy_eV": {"r2SCAN": 0.0, "HSE06": 0.0}, "electron_barrier_shift_eV": {"r2SCAN": -0.02, "HSE06": -0.02}}, {"relaxed_in": "r2SCAN", "place": "the first atomic layer of C54-TiSi₂", "sort": "in place of Si", "height_over_the_boundary_A": 1.3, "neighbours": "2 Si at 2.54 to 2.74 Å and 4 Ti at 2.55 to 2.80 Å", "replaces_atom": 130, "counts_as_the_interface": true, "energy_eV": {"r2SCAN": 0.24}, "electron_barrier_shift_eV": {"r2SCAN": 0.02}}, {"relaxed_in": "r2SCAN", "place": "the interior of C54-TiSi₂", "sort": "in place of Si", "height_over_the_boundary_A": 8.1, "neighbours": "5 Ti at 2.55 to 2.75 Å", "replaces_atom": 166, "counts_as_the_interface": false, "energy_eV": {"r2SCAN": 0.62}}, {"relaxed_in": "r2SCAN", "place": "the interior of C54-TiSi₂", "sort": "in place of Si", "height_over_the_boundary_A": 9.9, "neighbours": "5 Ti at 2.56 to 2.75 Å", "replaces_atom": 174, "counts_as_the_interface": false, "energy_eV": {"r2SCAN": 0.58, "HSE06": 0.62}}], "change_in_an_electrons_potential_energy": {"about": "In r²SCAN, with the dopant on that lowest site: the median over the other atoms in slices of 4 Å, against the deep atoms of Si.", "height_over_the_boundary_A": [-30, -27, -23, -18, -14, -10, -6, -1, 2, 6, 9, 14], "eV": [0.0, 0.0, 0.0, 0.0, 0.0, 0.0, 0.0, 0.01, 0.0, 0.02, 0.02, 0.02]}, "why_null": ["For a shift in sites: a site's form may exist only in a dense sheet, and no wider cell bore it out."], "structures": {"about": "Cartesian positions in Å, both relaxed in r²SCAN. The doped one has the lowest site at the interface, and began from PET-MAD's relaxed structure. Atoms count from 1.", "cell": [[-7.6993, 0.0, 0.0], [1.9248, -10.0016, 0.0], [0.0, 0.0, 59.6042]], "boundary_z": 38.16, "held_atoms": [1, 2, 8, 9, 15, 16, 22, 23, 29, 30, 36, 37, 43, 44, 45, 46, 47, 48, 181, 182, 183, 184, 185, 186, 205, 206, 207, 208, 209, 210], "clean": ["Si -0.005 -6.665 7.995", "Si -5.780 -5.554 8.754", "Si -5.777 -5.553 11.109", "Si -3.852 -4.442 11.896", "Si -3.850 -4.442 14.253", "Si -1.925 -3.331 15.039", "Si -1.923 -3.331 17.396", "Si -1.930 -3.331 7.995", "Si -0.005 -2.219 8.755", "Si -0.002 -2.219 11.110", "Si -5.777 -1.108 11.897", "Si -5.774 -1.108 14.254", "Si -1.925 -9.999 15.041", "Si -1.922 -9.998 17.399", "Si -3.855 -6.665 7.995", "Si -1.930 -5.553 8.755", "Si -1.927 -5.553 11.110", "Si -0.002 -4.443 11.897", "Si 0.000 -4.442 14.254", "Si -5.774 -3.331 15.040", "Si -5.772 -3.331 17.397", "Si -5.780 -3.331 7.995", "Si -3.855 -2.220 8.755", "Si -3.852 -2.219 11.110", "Si -1.927 -1.108 11.897", "Si -1.925 -1.108 14.254", "Si 1.925 -9.999 15.040", "Si 1.927 -9.998 17.398", "Si 1.920 -9.999 7.996", "Si -3.855 -8.887 8.755", "Si -3.852 -8.887 11.110", "Si -1.927 -7.776 11.897", "Si -1.925 -7.776 14.254", "Si 0.000 -6.665 15.041", "Si 0.003 -6.665 17.399", "Si -1.930 -9.999 7.996", "Si -0.005 -8.887 8.755", "Si -0.002 -8.887 11.110", "Si -5.777 -7.776 11.897", "Si -5.775 -7.776 14.254", "Si -3.849 -6.665 15.040", "Si -3.847 -6.664 17.398", "H -0.006 -6.665 6.500", "H -1.930 -3.330 6.500", "H -3.855 -6.665 6.500", "H -5.780 -3.330 6.500", "H 1.920 -9.999 6.501", "H -1.930 -9.998 6.501", "Si 0.002 -2.221 18.182", "Si 0.005 -2.221 20.539", "Si -5.770 -1.110 21.323", "Si -5.767 -1.110 23.679", "Si -1.918 -10.000 24.461", "Si -3.841 0.002 26.814", "Si 0.009 -8.898 27.601", "Si 0.013 -8.905 29.954", "Si -5.770 -7.782 30.723", "Si 0.003 -8.887 18.186", "Si 0.005 -8.887 20.544", "Si -5.769 -7.776 21.330", "Si -5.766 -7.776 23.689", "Si -3.843 -6.662 24.479", "Si -3.843 -6.660 26.840", "Si -1.912 -5.556 27.627", "Si -1.909 -5.555 29.989", "Si 0.002 -4.428 30.797", "Si -3.847 -2.221 18.183", "Si -3.844 -2.221 20.540", "Si -1.919 -1.110 21.326", "Si -1.917 -1.111 23.683", "Si 0.009 0.000 24.467", "Si -7.688 -0.001 26.822", "Si -3.839 -8.890 27.604", "Si -3.837 -8.890 29.958", "Si -1.905 -7.797 30.741", "Si -3.847 -8.887 18.184", "Si -3.845 -8.887 20.542", "Si -1.921 -7.775 21.329", "Si -1.920 -7.774 23.686", "Si 0.007 -6.666 24.473", "Si 0.008 -6.667 26.831", "Si -5.773 -5.549 27.622", "Si -5.778 -5.544 29.981", "Si -3.842 -4.434 30.739", "Si -5.771 -5.554 18.186", "Si -5.769 -5.553 20.544", "Si -3.844 -4.442 21.332", "Si -3.841 -4.440 23.691", "Si -1.914 -3.332 24.478", "Si -1.910 -3.331 26.839", "Si 0.013 -2.216 27.630", "Si 0.019 -2.213 29.995", "Si -5.746 -1.100 30.770", "Si -1.922 -5.553 18.185", "Si -1.920 -5.552 20.543", "Si 0.005 -4.442 21.329", "Si 0.008 -4.442 23.688", "Si -5.767 -3.329 24.475", "Si -5.765 -3.327 26.835", "Si -3.836 -2.214 27.612", "Si -3.829 -2.212 29.968", "Si -1.910 -1.112 30.788", "Si -5.774 -7.790 33.065", "Si -3.840 -6.678 33.782", "Si -3.822 -6.613 36.098", "Si -1.895 -5.645 37.032", "Si -0.009 -4.413 33.170", "Si -5.750 -3.319 33.932", "Si -5.720 -3.273 36.301", "Si -3.899 -2.225 37.466", "Si -1.898 -7.793 33.095", "Si 0.013 -6.664 33.854", "Si 0.045 -6.677 36.198", "Si -5.753 -5.545 36.970", "Si -3.858 -4.438 33.085", "Si -1.975 -3.354 33.979", "Si -1.959 -3.311 36.371", "Si 0.027 -2.187 37.013", "Si -5.744 -1.105 33.135", "Si -3.814 -0.003 33.952", "Si -3.743 -0.004 36.336", "Si 0.174 -8.879 37.071", "Si -1.901 -1.131 33.165", "Si -5.744 -9.991 33.901", "Si -5.620 -9.974 36.257", "Si -3.748 -8.755 37.034", "Ti -0.585 -0.309 39.518", "Ti -2.727 -4.400 39.128", "Si -2.671 -1.862 39.653", "Si -5.151 -3.692 39.618", "Si -0.505 -2.902 39.192", "Si -5.870 -1.144 39.292", "Ti -2.636 -8.344 41.699", "Ti -6.647 -2.582 41.297", "Si -4.844 -9.995 41.819", "Si -1.324 -1.669 41.788", "Si -4.409 -0.908 41.263", "Si -0.223 -9.242 41.332", "Ti 1.183 -6.410 44.045", "Ti -2.875 -0.623 43.548", "Si -1.046 -8.055 44.082", "Si -3.338 -9.756 44.017", "Si 1.277 -8.969 43.523", "Si -4.125 -7.315 43.566", "Ti 0.369 -5.284 39.558", "Ti -1.804 -9.588 38.938", "Si -1.866 -6.865 39.484", "Si -4.200 -8.688 39.406", "Si 0.282 -7.881 39.244", "Si -4.886 -6.035 39.141", "Ti -3.541 -3.333 41.757", "Ti -5.676 -7.571 41.178", "Si -5.774 -5.000 41.865", "Si -0.390 -6.683 41.729", "Si -3.433 -5.894 41.279", "Si -1.154 -4.240 41.383", "Ti 0.225 -1.395 44.049", "Ti -1.895 -5.629 43.549", "Si -2.006 -3.050 44.100", "Si -4.299 -4.763 44.017", "Si 0.313 -3.971 43.532", "Si -5.082 -2.299 43.587", "Ti -2.744 -4.474 46.310", "Ti -4.871 -8.693 45.804", "Si -4.969 -6.126 46.361", "Si 0.439 -7.808 46.278", "Si -2.665 -7.044 45.759", "Si -0.352 -5.357 45.844", "Ti -6.671 -2.546 48.572", "Ti -1.094 -6.762 48.063", "Si -1.200 -4.192 48.609", "Si -3.480 -5.863 48.547", "Si -6.568 -5.115 48.041", "Si -4.277 -3.416 48.095", "Ti -2.899 -0.589 50.856", "Ti -5.016 -4.821 50.359", "Si -5.063 -2.253 50.893", "Si 0.284 -3.974 50.809", "Si -2.791 -3.169 50.309", "Si -0.483 -1.494 50.405", "Ti -4.902 -8.685 53.062", "Ti -1.255 -2.908 52.556", "Si -1.350 -0.335 53.104", "Si -3.643 -2.025 53.033", "Si -6.732 -1.256 52.513", "Si -2.514 -9.568 52.584", "Ti -1.781 -9.472 46.307", "Ti -5.828 -3.692 45.814", "Si -5.926 -1.121 46.362", "Si -0.515 -2.813 46.288", "Si -3.613 -2.041 45.768", "Si -1.316 -0.356 45.839", "Ti -5.710 -7.545 48.574", "Ti -2.056 -1.761 48.064", "Si -0.240 -9.191 48.608", "Si -4.445 -0.860 48.547", "Si -7.531 -0.113 48.039", "Si -3.319 -8.417 48.092", "Ti -1.937 -5.592 50.855", "Ti -4.053 -9.821 50.362", "Si -4.098 -7.254 50.894", "Si 1.243 -8.979 50.807", "Si -1.828 -8.170 50.308", "Si 0.481 -6.492 50.409", "Ti -5.864 -3.684 53.062", "Ti -0.293 -7.909 52.556", "Si -0.388 -5.336 53.104", "Si -2.681 -7.026 53.033", "Si -5.769 -6.257 52.513", "Si -3.476 -4.567 52.584"], "doped": ["Si -0.005 -6.665 7.916", "Si -5.780 -5.554 8.675", "Si -5.773 -5.563 11.030", "Si -3.848 -4.453 11.818", "Si -3.843 -4.460 14.175", "Si -1.917 -3.350 14.961", "Si -1.912 -3.358 17.318", "Si -1.930 -3.331 7.916", "Si -0.005 -2.219 8.676", "Si 0.001 -2.229 11.031", "Si -5.772 -1.119 11.818", "Si -5.767 -1.126 14.176", "Si -1.917 -10.018 14.962", "Si -1.912 -10.025 17.321", "Si -3.855 -6.665 7.916", "Si -1.930 -5.553 8.675", "Si -1.924 -5.563 11.030", "Si 0.002 -4.453 11.818", "Si 0.007 -4.460 14.175", "Si -5.767 -3.350 14.962", "Si -5.761 -3.358 17.319", "Si -5.780 -3.331 7.916", "Si -3.855 -2.220 8.675", "Si -3.848 -2.229 11.030", "Si -1.923 -1.119 11.818", "Si -1.918 -1.126 14.175", "Si 1.932 -10.018 14.962", "Si 1.937 -10.025 17.320", "Si 1.920 -9.999 7.916", "Si -3.855 -8.887 8.676", "Si -3.848 -8.896 11.031", "Si -1.923 -7.786 11.819", "Si -1.918 -7.794 14.176", "Si 0.008 -6.684 14.963", "Si 0.013 -6.691 17.322", "Si -1.930 -9.999 7.916", "Si -0.005 -8.887 8.676", "Si 0.001 -8.896 11.031", "Si -5.773 -7.786 11.819", "Si -5.767 -7.794 14.176", "Si -3.842 -6.683 14.962", "Si -3.837 -6.691 17.321", "H -0.006 -6.665 6.421", "H -1.930 -3.330 6.421", "H -3.855 -6.665 6.421", "H -5.780 -3.330 6.421", "H 1.920 -9.999 6.421", "H -1.930 -9.998 6.421", "Si 0.013 -2.248 18.105", "Si 0.018 -2.255 20.462", "Si -5.755 -1.146 21.246", "Si -5.750 -1.153 23.603", "Si -1.901 -10.044 24.386", "Si -3.822 -0.049 26.740", "Si 0.031 -8.949 27.523", "Si 0.037 -8.963 29.876", "Si -5.747 -7.843 30.654", "Si 0.014 -8.915 18.108", "Si 0.019 -8.922 20.466", "Si -5.755 -7.812 21.253", "Si -5.749 -7.820 23.612", "Si -3.825 -6.708 24.401", "Si -3.821 -6.715 26.761", "Si -1.891 -5.608 27.550", "Si -1.886 -5.615 29.912", "Si 0.034 -4.495 30.712", "Si -3.836 -2.248 18.105", "Si -3.831 -2.256 20.463", "Si -1.905 -1.146 21.250", "Si -1.900 -1.154 23.607", "Si 0.026 -0.045 24.391", "Si -7.667 -0.054 26.747", "Si -3.819 -8.944 27.533", "Si -3.815 -8.952 29.889", "Si -1.880 -7.858 30.664", "Si -3.836 -8.915 18.106", "Si -3.832 -8.922 20.464", "Si -1.907 -7.811 21.250", "Si -1.903 -7.818 23.607", "Si 0.023 -6.710 24.394", "Si 0.027 -6.719 26.751", "Si -5.752 -5.605 27.537", "Si -5.753 -5.611 29.893", "Si -3.823 -4.497 30.654", "Si -5.761 -5.581 18.109", "Si -5.755 -5.588 20.468", "Si -3.830 -4.478 21.256", "Si -3.824 -4.484 23.616", "Si -1.897 -3.375 24.405", "Si -1.891 -3.381 26.766", "Si 0.033 -2.268 27.560", "Si 0.041 -2.272 29.927", "Si -5.725 -1.160 30.712", "Si -1.911 -5.580 18.107", "Si -1.906 -5.587 20.466", "Si 0.019 -4.478 21.253", "Si 0.025 -4.485 23.612", "Si -5.750 -3.373 24.400", "Si -5.746 -3.378 26.760", "Si -3.818 -2.265 27.540", "Si -3.811 -2.269 29.897", "Si -1.889 -1.169 30.713", "Si -5.748 -7.855 33.000", "Si -3.806 -6.745 33.705", "Si -3.788 -6.703 36.020", "Si -1.883 -5.722 36.989", "Si 0.037 -4.492 33.080", "Si -5.718 -3.388 33.873", "Si -5.683 -3.361 36.249", "Si -3.751 -2.335 37.246", "Si -1.868 -7.862 33.017", "Si 0.037 -6.736 33.796", "Si 0.054 -6.757 36.147", "Si -5.720 -5.639 36.883", "Si -3.836 -4.507 32.996", "Si -1.933 -3.430 33.838", "Si -1.903 -3.443 36.209", "Si 0.023 -2.305 36.911", "Si -5.719 -1.168 33.084", "Si -3.787 -0.061 33.897", "Si -3.726 -0.080 36.293", "Si 0.172 -8.944 37.063", "Si -1.877 -1.188 33.089", "Si -5.724 -10.053 33.847", "Si -5.636 -10.064 36.209", "Si -3.754 -8.834 36.970", "Ti -0.613 -0.277 39.546", "Ti -2.727 -4.417 39.095", "Si -2.727 -1.856 39.609", "Si -5.115 -3.816 39.678", "Si -0.587 -2.900 39.099", "Se -5.917 -1.081 39.087", "Ti -2.645 -8.321 41.716", "Ti -6.654 -2.529 41.212", "Si -4.842 -9.959 41.883", "Si -1.343 -1.648 41.760", "Si -4.429 -0.872 41.301", "Si -0.243 -9.216 41.347", "Ti 1.174 -6.389 44.043", "Ti -2.870 -0.608 43.565", "Si -1.061 -8.034 44.086", "Si -3.344 -9.739 44.016", "Si 1.265 -8.953 43.536", "Si -4.137 -7.298 43.578", "Ti 0.358 -5.270 39.569", "Ti -1.820 -9.536 38.980", "Si -1.860 -6.855 39.472", "Si -4.171 -8.524 39.383", "Si 0.285 -7.865 39.231", "Si -4.907 -6.085 39.060", "Ti -3.552 -3.297 41.739", "Ti -5.693 -7.558 41.190", "Si -5.801 -4.982 41.889", "Si -0.394 -6.663 41.729", "Si -3.457 -5.866 41.272", "Si -1.173 -4.213 41.367", "Ti 0.208 -1.381 44.049", "Ti -1.907 -5.619 43.539", "Si -2.016 -3.037 44.094", "Si -4.308 -4.752 44.008", "Si 0.303 -3.948 43.538", "Si -5.092 -2.287 43.590", "Ti -2.750 -4.457 46.308", "Ti -4.876 -8.680 45.813", "Si -4.974 -6.112 46.361", "Si 0.436 -7.799 46.280", "Si -2.664 -7.027 45.761", "Si -0.359 -5.344 45.843", "Ti -6.675 -2.536 48.574", "Ti -1.096 -6.754 48.064", "Si -1.204 -4.183 48.609", "Si -3.483 -5.853 48.546", "Si -6.572 -5.105 48.037", "Si -4.286 -3.408 48.093", "Ti -2.900 -0.585 50.857", "Ti -5.018 -4.819 50.361", "Si -5.067 -2.251 50.892", "Si 0.282 -3.972 50.807", "Si -2.792 -3.165 50.312", "Si -0.486 -1.488 50.409", "Ti -4.902 -8.685 53.062", "Ti -1.255 -2.908 52.556", "Si -1.350 -0.335 53.104", "Si -3.643 -2.025 53.033", "Si -6.732 -1.256 52.513", "Si -2.514 -9.568 52.584", "Ti -1.793 -9.460 46.302", "Ti -5.835 -3.681 45.808", "Si -5.938 -1.109 46.368", "Si -0.520 -2.796 46.287", "Si -3.624 -2.029 45.764", "Si -1.324 -0.346 45.845", "Ti -5.713 -7.537 48.571", "Ti -2.060 -1.756 48.067", "Si -0.244 -9.184 48.609", "Si -4.448 -0.854 48.548", "Si -7.534 -0.105 48.045", "Si -3.322 -8.406 48.094", "Ti -1.938 -5.588 50.854", "Ti -4.055 -9.817 50.363", "Si -4.102 -7.249 50.892", "Si 1.242 -8.974 50.807", "Si -1.830 -8.165 50.309", "Si 0.477 -6.487 50.407", "Ti -5.864 -3.684 53.062", "Ti -0.293 -7.909 52.556", "Si -0.388 -5.336 53.104", "Si -2.681 -7.026 53.033", "Si -5.769 -6.257 52.513", "Si -3.476 -4.567 52.584"]}, "notes_on_the_results": {"warnings": ["On some of the other sites r²SCAN's Fermi level reaches a band edge, which limits their shifts."]}, "run_times": ["r²SCAN relaxation in our DFT code, 30 runs (210 atoms): 250 to 605 s each on 16 vCPUs (AMD EPYC, Intel Xeon).", "search of the dopant's sites with the learned potential PET-MAD (210 atoms): 852 s on 16 vCPUs (Intel Xeon).", "r²SCAN single point in our DFT code, 22 runs (210 atoms): 140 to 661 s each on 16 vCPUs (AMD EPYC).", "HSE06 single point in our DFT code, 5 runs (210 atoms): 316 to 815 s each on 60 vCPUs (AMD EPYC, Intel Xeon).", "HSE06 single point in our DFT code, 5 runs (210 atoms): 208 to 351 s each on 32 vCPUs (AMD EPYC).", "r²SCAN relaxation in our DFT code, 4 runs (630 atoms): 980 to 1,731 s each on 60 vCPUs (Intel Xeon).", "r²SCAN single point in our DFT code, 4 runs (630 atoms): 330 to 918 s each on 60 vCPUs (AMD EPYC, Intel Xeon).", "r²SCAN band edges of a bulk crystal in our DFT code, 2 runs (2 atoms): 5 s each on 16 vCPUs (AMD EPYC).", "HSE06 band edges of a bulk crystal in our DFT code (2 atoms): 7 s on 16 vCPUs (AMD EPYC)."]}